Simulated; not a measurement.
{"material": "amorphous Si₄₅N₃₉C₁₆ at 2.666 g/cm³", "family": "covalent amorphous films", "design": {"base": "Si", "second": "C", "second_percent": 16, "third": "N", "third_percent": 39, "fourth": null, "fourth_percent": 0, "packing": 92}, "nominal_atomic_percent": {"C": 16.0, "N": 39.0, "Si": 45.0}, "method": "One cell of this glass, which learned potentials quenched from the melt and DFT then relaxed. One cell's values scatter about the glass's. Springs hindered gas molecules from forming while it was hot, and where there is Si they also hinder any O from bonding to C or H. The density is an input. So fast a quench leaves far more dangling bonds than a real film has, and the composition may really crystallise or unmix. VASP then calculated the cells in r²SCAN+rVV10 at one k-point, without spin. A cell counts as relaxed if no force is over 0.15 eV/Å. A learned potential proposes how the ions follow a strain or a field, and directions in which it slides are pinned. That can leave one cell's modulus a fifth too high. The moduli are Voigt's averages, an upper bound. Neighbours are counted within 0.4 Å of the sum of their covalent radii but not across four-membered rings, and their means are over the atoms other than hydrogen. The mean bond length averages each kind of bond's median, and leaves out bonds to hydrogen. The formation energy is from the elements' crystals and molecules, whose runs had their own cutoff and k-meshes, with no correction. The electrons' responses are plain r²SCAN's. The spectrum is of independent electrons on a finer mesh, with the empty bands raised by HSE06's shift. The index is at 633 nm, from ε∞ in a finite field, with that spectrum's dispersion. A defect's absorption can pull a cell's index below √ε∞.", "check_against_measurements": {"summary": "Against measurements on deposited films, at their measured densities, this method's mean error, and its root-mean-square error in a change, were: Young's modulus 15% high and 31% (9 cases, and 4 with no value); index 31% high and 76% (10 cases, and 7 with no value); dielectric constant κ 4% low and 23% (13 cases, and 1 with no value). Over amorphous materials of all sorts, they were 1% high and 2% for 50 bond lengths, and 1% high and 13% for 53 coordination numbers. The index did no better than predicting no change. No formation energy or thermal conductivity was compared.", "properties": {"Young's modulus": {"bar": "missed, with an error in a change of 31%, against a bar of 22% and 143% for predicting no change", "least_change_taken_as_resolved": "37%"}, "dielectric constant κ": {"bar": "missed, with an error in a change of 23%, against a bar of 15% and 40% for predicting no change", "least_change_taken_as_resolved": "27%"}, "mean bond length": {"bar": "missed, with an error in a change of 2.7% among films, against a bar of 2% and 22% for predicting no change", "least_change_taken_as_resolved": "4%"}, "mean coordination number": {"bar": "missed, with an error in a change of 13% (15% among films), against a bar of 10% and 69% for predicting no change", "least_change_taken_as_resolved": "17%"}}, "failed": {"refractive index": "an error in a change of 76%, against a bar of 3.5% and 18% for predicting no change"}}, "atoms_in_the_cell": {"C": 16, "N": 38, "Si": 44}, "density_g_per_cm3": 2.666, "youngs_modulus_gpa": 232.852, "mean_coordination": 3.633, "mean_bond_length_angstrom": 1.826, "formation_energy_ev_per_atom": -0.57, "pressure_gpa": -7.328, "bulk_modulus_gpa": 122.235, "shear_modulus_gpa": 98.457, "failures": [], "structure_from_the_learned_potential": {"cubic_cell_side_angstrom": 10.688, "positions_angstrom": {"C": [[0.053, 6.954, 1.514], [9.761, 2.074, 7.125], [5.114, 1.623, 9.502], [7.383, 7.223, 1.318], [10.479, 3.886, 2.945], [5.524, 6.029, 3.735], [3.28, 8.307, 8.245], [2.265, 2.945, 8.062], [3.022, 5.075, 3.179], [2.588, 8.988, 1.997], [0.611, 5.853, 4.622], [4.587, 1.742, 6.58], [2.235, 0.288, 10.039], [6.245, 9.308, 3.38], [3.501, 3.459, 0.018], [0.632, 2.818, 0.157]], "N": [[4.603, 8.397, 5.463], [4.026, 0.31, 4.288], [1.691, 5.545, 9.973], [9.477, 6.913, 6.744], [7.014, 8.153, 4.214], [5.064, 4.334, 8.199], [2.194, 4.866, 1.929], [4.785, 9.502, 10.597], [0.045, 0.907, 3.878], [2.263, 2.17, 2.653], [9.69, 6.859, 9.783], [9.115, 1.779, 1.675], [8.066, 2.501, 9.902], [10.504, 4.653, 8.213], [8.943, 4.696, 0.637], [1.322, 3.132, 5.224], [5.448, 9.78, 7.87], [1.171, 8.448, 10.277], [8.655, 9.914, 2.823], [6.274, 4.622, 10.573], [0.196, 10.389, 1.284], [6.613, 6.355, 6.473], [3.501, 8.273, 2.921], [3.686, 4.512, 5.653], [5.854, 7.021, 9.26], [7.036, 0.944, 4.944], [1.416, 0.594, 6.193], [4.895, 2.677, 3.742], [0.592, 8.805, 5.083], [9.056, 10.334, 5.567], [7.435, 1.057, 7.693], [7.125, 0.02, 0.631], [7.982, 4.989, 8.424], [8.502, 6.047, 4.076], [4.388, 0.683, 1.538], [9.606, 0.538, 9.792], [4.299, 6.294, 0.946], [8.827, 4.401, 5.808]], "Si": [[7.857, 4.174, 10.098], [1.113, 4.016, 9.238], [0.687, 5.627, 2.657], [3.042, 5.249, 0.353], [4.057, 9.22, 6.893], [4.527, 4.375, 4.043], [4.918, 8.609, 9.094], [3.156, 1.876, 9.478], [9.716, 4.801, 4.353], [3.366, 10.089, 0.833], [2.116, 4.701, 4.871], [9.303, 3.809, 7.302], [4.491, 9.272, 3.935], [0.082, 7.36, 5.552], [5.71, 0.82, 7.915], [7.211, 6.708, 3.152], [0.114, 10.404, 5.23], [0.479, 0.779, 10.604], [5.119, 3.516, 9.815], [9.485, 6.085, 8.313], [9.865, 3.339, 1.316], [0.938, 8.779, 1.365], [2.15, 3.113, 1.216], [1.032, 2.198, 6.71], [0.855, 2.425, 3.716], [7.304, 9.364, 1.819], [5.492, 0.396, 0.21], [3.94, 3.504, 7.077], [7.732, 10.077, 4.301], [0.64, 6.858, 10.387], [8.216, 6.044, 5.826], [3.173, 0.407, 6.006], [4.056, 6.634, 2.695], [3.838, 1.506, 2.923], [5.918, 6.353, 0.212], [9.071, 6.482, 0.732], [9.87, 0.383, 2.474], [5.414, 1.518, 4.949], [8.813, 1.524, 8.624], [8.394, 1.141, 0.276], [2.213, 9.247, 9.243], [6.226, 5.705, 8.077], [5.786, 7.214, 5.199], [8.295, 1.018, 6.209]]}}, "structure_relaxed_by_dft": {"cubic_cell_side_angstrom": 10.688, "positions_angstrom": {"C": [[0.08, 6.957, 1.525], [9.981, 1.849, 6.803], [5.086, 1.618, 9.481], [7.398, 7.242, 1.32], [10.495, 3.859, 2.959], [5.528, 6.049, 3.723], [3.232, 8.39, 8.192], [2.273, 2.916, 8.021], [3.02, 5.07, 3.179], [2.529, 9.074, 2.069], [0.597, 5.798, 4.657], [4.644, 1.751, 6.548], [2.18, 0.343, 10.015], [6.279, 9.268, 3.362], [3.486, 3.445, 0.016], [0.632, 2.854, 0.176]], "N": [[4.639, 8.396, 5.443], [4.119, 0.321, 4.246], [1.719, 5.55, 9.944], [9.454, 6.83, 6.772], [7.059, 8.157, 4.219], [5.074, 4.341, 8.239], [2.178, 4.865, 1.932], [4.695, 9.534, 10.597], [0.078, 0.857, 3.827], [2.306, 2.168, 2.65], [9.749, 6.821, 9.786], [9.078, 1.787, 1.689], [7.711, 2.541, 10.052], [10.486, 4.591, 8.203], [8.912, 4.694, 0.678], [1.423, 3.092, 5.174], [5.462, 9.788, 7.879], [1.224, 8.453, 10.284], [8.686, 9.884, 2.782], [6.18, 4.681, 10.685], [0.139, 10.418, 1.184], [6.586, 6.331, 6.497], [3.484, 8.321, 2.915], [3.721, 4.514, 5.646], [5.716, 7.084, 9.301], [7.119, 0.884, 4.949], [1.599, 0.522, 6.056], [4.975, 2.697, 3.724], [0.624, 8.736, 5.145], [9.092, 10.206, 5.523], [7.461, 1.085, 7.657], [7.101, 10.672, 0.627], [7.83, 5.263, 8.675], [8.472, 5.961, 4.139], [4.381, 0.726, 1.507], [9.537, 0.846, 9.745], [4.241, 6.329, 0.965], [8.813, 4.3, 5.896]], "Si": [[7.756, 4.238, 10.163], [1.105, 4.009, 9.203], [0.679, 5.612, 2.698], [3.029, 5.246, 0.347], [4.104, 9.24, 6.863], [4.561, 4.39, 4.036], [4.848, 8.646, 9.106], [3.141, 1.887, 9.435], [9.698, 4.701, 4.426], [3.308, 10.15, 0.856], [2.128, 4.675, 4.883], [9.407, 3.489, 7.311], [4.532, 9.274, 3.908], [0.043, 7.301, 5.594], [5.757, 0.834, 7.893], [7.251, 6.693, 3.167], [0.17, 10.364, 5.212], [0.406, 0.881, 10.545], [5.138, 3.511, 9.857], [9.42, 5.99, 8.352], [9.842, 3.335, 1.326], [0.916, 8.822, 1.351], [2.15, 3.113, 1.227], [1.079, 2.088, 6.601], [0.886, 2.388, 3.701], [7.334, 9.324, 1.796], [5.473, 0.394, 0.186], [3.972, 3.513, 7.088], [7.8, 10.021, 4.293], [0.671, 6.861, 10.378], [8.194, 5.928, 5.908], [3.31, 0.433, 5.929], [4.027, 6.655, 2.702], [3.892, 1.537, 2.913], [5.862, 6.402, 0.238], [9.098, 6.473, 0.72], [9.858, 0.389, 2.437], [5.533, 1.529, 4.928], [8.649, 1.904, 8.626], [8.303, 1.206, 0.279], [2.164, 9.317, 9.2], [6.203, 5.775, 8.158], [5.816, 7.203, 5.203], [8.435, 0.918, 6.236]]}}, "run_times": ["melt and quenches on learned NEPs in LAMMPS, and an anneal on PET-MAD-S 1.6, 6 runs (98 to 102 atoms): 2,297 to 3,117 s each on 4 vCPUs (Intel Xeon).", "r²SCAN+rVV10 relaxation in VASP, 6 runs (98 to 102 atoms): 294 to 4,526 s each on 16 vCPUs (AMD EPYC, Intel Xeon).", "r²SCAN response to a field in VASP, 3 runs (98 to 102 atoms): 658 to 1,142 s each on 16 vCPUs (AMD EPYC, Intel Xeon).", "r²SCAN+rVV10 force constants in VASP, 3 runs (98 to 102 atoms): 510 to 1,043 s each on 16 vCPUs (AMD EPYC).", "r²SCAN+rVV10 elastic constants in VASP, 6 runs (98 to 102 atoms): 610 to 1,065 s each on 16 vCPUs (AMD EPYC, Intel Xeon).", "HSE06 levels in VASP, 4 runs (98 to 102 atoms): 62 to 161 s each on 16 vCPUs (AMD EPYC, Intel Xeon).", "r²SCAN optical spectrum in VASP, 4 runs (98 to 102 atoms): 379 to 655 s each on 16 vCPUs (AMD EPYC, Intel Xeon).", "r²SCAN response to a field in VASP, with no result: 53 s on 16 vCPUs (Intel Xeon)."]}